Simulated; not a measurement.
{"formula": "Ni3ZnSi2", "space_group": "P1", "property": "band gap", "method": {"name": "HSE06, without phonons or spin–orbit coupling", "program": "dft", "known_error": "In our tests HSE06 closed several narrow gaps, of up to 0.3 eV, and an optical one of 0.75 eV. A zero can also be false where the real crystal has a lower symmetry."}, "values": {"band_gap_eV": 0.0}, "structure": {"cell": {"a": 4.479, "b": 4.488, "c": 13.474, "alpha": 88.58, "beta": 89.46, "gamma": 89.33}, "sites": [["Ni", "1a", 0, 0, 0], ["Ni", "1a", 0.005, 0.9863, 0.3258], ["Ni", "1a", 0.0072, 0.981, 0.6524], ["Ni", "1a", 0.2763, 0.4932, 0.0709], ["Ni", "1a", 0.2845, 0.4828, 0.4012], ["Ni", "1a", 0.2888, 0.4594, 0.7303], ["Ni", "1a", 0.4933, 0.7594, 0.9078], ["Ni", "1a", 0.5061, 0.7643, 0.2348], ["Ni", "1a", 0.5125, 0.7542, 0.5673], ["Ni", "1a", 0.7847, 0.2895, 0.8363], ["Ni", "1a", 0.8044, 0.295, 0.1687], ["Ni", "1a", 0.8096, 0.2862, 0.4993], ["Zn", "1a", 0.5, 0.9771, 0.3987], ["Zn", "1a", 0.4959, 0.9883, 0.0659], ["Zn", "1a", 0.5009, 0.9537, 0.7351], ["Zn", "1a", 0.9945, 0.7954, 0.8317], ["Si", "1a", 0.2999, 0.2782, 0.8964], ["Si", "1a", 0.3127, 0.2829, 0.2317], ["Si", "1a", 0.3213, 0.2741, 0.5646], ["Si", "1a", 0.801, 0.4777, 0.3366], ["Si", "1a", 0.8028, 0.4853, 0.0016], ["Si", "1a", 0.806, 0.4693, 0.6728], ["Si", "1a", 0.9952, 0.801, 0.1661], ["Si", "1a", 1.0003, 0.7888, 0.4977]], "relaxed_in": "r²SCAN", "starting_structure": "a calculated one from the Materials Project"}, "ground_state": {"method": "r²SCAN", "program": "dft", "energy_above_hull_meV_per_atom": 16, "band_gap_eV": 0.0, "magnetic_order": "none"}, "run_times": {"this_property": ["HSE06 single point with band energies (24 atoms, 60 k-points, bands at 10 k-points): 1.9 min on 16 vCPUs (AMD EPYC)."]}}